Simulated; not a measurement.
{"formula": "LaWFe11", "space_group": "Imm2", "property": "orbital make-up of the electronic states", "method": {"name": "r²SCAN, with Löwdin's projections of the states", "program": "our DFT code", "known_error": "In our tests on 61 crystals, our DFT code and VASP agreed within 0.05 eV on a centre and 1 point on a share nine times in ten, but another choice of orbitals often changes a share by 10 to 60% of itself, and typically moves a centre by 0.1 eV, or by 0.3 for an early metal's d and 0.7 for a metal's p."}, "notes": ["Our DFT code projects the states on free atoms' orbitals, made orthogonal by Löwdin's method, and our own script averages over energy, so counts and shares are approximate.", "A shell's centre is the mean energy of the middle 80% of its filled states, over all its element's atoms, and its marks are the means around their 10% and 90% points. Its count includes its share of the bonds, so a formally empty shell has one too.", "Energies are from the Fermi level, and states are counted down to −12 eV, or −17 for La 5d and W 5d. A shell may have gaps between its marks, so its centre is a mean and needn't be a level. Weight in a distant band can pull a mark far out, and the centre too.", "Densities of states are of both spins, and are converged to about 5%, except beside narrow peaks and in dips. Those at the Fermi level are averaged over about 0.1 eV, so beside a steep edge they take in its tail.", "The rest of the states lies in shells that aren't named, such as most elements' outer s, or in no orbital, as between the atoms. Most metals' empty p shells aren't projected on, so their neighbours' counts and shares take in part of that weight.", "The d shell of La is wide enough to take in part of the neighbours' states, so its weight in the filled states and at the Fermi level can be too high.", "The f shell of La is empty in the free atom, so its count is mixed in from other states, and its weight in the filled states and at the Fermi level depends much on the projection.", "These states are calculated without spin–orbit coupling, which would split W 5d.", "The remaining notes are on the crystal's structure and ground state.", "r²SCAN puts the magnetic metals Cr, Fe and Co too low in energy beside many of their compounds, so one that has been made can seem unstable, most of all where that element is among its competing phases.", "The magnetic orders were compared without spin–orbit coupling, which is strong on W, and can change which is lowest.", "r²SCAN can give a metal moments that are too large, or that the real one lacks, and can choose the wrong order."], "structure": {"cell": {"a": 4.777, "b": 8.656, "c": 8.705}, "sites": [["La", "2a", 0, 0, 0], ["W", "2a", 0, 0, 0.3716], ["Fe", "2a", 0, 0, 0.6486], ["Fe", "2b", 0, 0.5, 0.267], ["Fe", "2b", 0, 0.5, 0.7436], ["Fe", "4d", 0, 0.2739, 0.5099], ["Fe", "4d", 0, 0.3587, 0.0086], ["Fe", "8e", 0.2489, 0.2494, 0.7566]], "relaxed_in": "r²SCAN", "starting_structure": "a guess, made by putting other elements into another crystal's structure, and relaxing or resizing it with learned potentials"}, "values": {"filled_shells": {"La 5d": {"electrons_per_atom": 2.7, "centre_eV": -2.39, "lower_mark_eV": -4.9, "upper_mark_eV": -0.6}, "La 4f": {"electrons_per_atom": 0.2, "centre_eV": -1.53, "lower_mark_eV": -3.7, "upper_mark_eV": -0.3}, "W 5d": {"electrons_per_atom": 5.1, "centre_eV": -2.89, "lower_mark_eV": -4.8, "upper_mark_eV": -0.6}, "Fe 3d": {"electrons_per_atom": 6.7, "centre_eV": -2.5, "lower_mark_eV": -4.4, "upper_mark_eV": -0.8}}, "states_at_the_fermi_level_per_eV_per_atom": 0.64, "mean_states_per_eV_per_atom_in_ranges_from_the_fermi_level": {"−1.5 to 0 eV": 1.27, "−0.3 to 0 eV": 0.71, "0 to 0.3 eV": 0.66, "0 to 1.5 eV": 0.76}, "shares_at_the_fermi_level_percent": {"Fe 3d": 62, "W 5d": 14, "La 5d": 6, "La 4f": 1, "the rest": 17}, "states_at_the_fermi_level_per_eV_per_atom_of_its_element": {"La 5d": 0.49, "La 4f": 0.06, "W 5d": 1.18, "Fe 3d": 0.47}}, "ground_state": {"method": "r²SCAN", "program": "our DFT code", "energy_above_hull_meV_per_atom": 117, "magnetic_order": "ferrimagnetic"}, "notes_on_the_results": {"notes": ["Within 1.5 eV of the Fermi level the density of states, per eV and atom and averaged over about 0.1 eV, is highest (1.78) at −1.40 eV. Within 1.5 eV of the Fermi level it is lowest (0.41) at +0.50 eV."]}, "run_times": {"this_property": ["Our DFT code, r²SCAN single point with density of states (13 atoms, 9×9×9 k-mesh, 16×16×16 k-mesh for the density of states, spin-polarised): 5.8 min on 16 vCPUs (AMD EPYC)."]}}